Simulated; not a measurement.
{"formula": "Sc2Ag4In", "space_group": "R-3m", "property": "orbital make-up of the electronic states", "method": {"name": "r²SCAN, with Löwdin's projections of the states", "program": "our DFT code", "known_error": "In our tests on 61 crystals, our DFT code and VASP agreed within 0.05 eV on a centre and 1 point on a share nine times in ten, but another choice of orbitals often changes a share by 10 to 60% of itself, and typically moves a centre by 0.1 eV, or by 0.3 for an early metal's d and 0.7 for a metal's p."}, "notes": ["Our DFT code projects the states on free atoms' orbitals, made orthogonal by Löwdin's method, and our own script averages over energy, so counts and shares are approximate.", "A shell's centre is the mean energy of the middle 80% of its filled states, over all its element's atoms, and its marks are the means around their 10% and 90% points. Its count includes its share of the bonds, so a formally empty shell has one too.", "Energies are from the Fermi level, and states are counted down to −12 eV, or −17 for Sc 3d, In 5s and In 5p. A shell may have gaps between its marks, so its centre is a mean and needn't be a level. Weight in a distant band can pull a mark far out, and the centre too.", "Densities of states are of both spins, and are converged to about 5%, except beside narrow peaks and in dips. Those at the Fermi level are averaged over about 0.1 eV, so beside a steep edge they take in its tail.", "The rest of the states lies in shells that aren't named, such as most elements' outer s, or in no orbital, as between the atoms. Most metals' empty p shells aren't projected on, so their neighbours' counts and shares take in part of that weight.", "The d shell of Sc is wide enough to take in part of the neighbours' states, so its weight in the filled states and at the Fermi level can be too high.", "These states are calculated without spin–orbit coupling, which would split In 5p."], "values": {"filled_shells": {"Sc 3d": {"electrons_per_atom": 1.9, "centre_eV": -1.82, "lower_mark_eV": -5.5, "upper_mark_eV": -0.2}, "Ag 4d": {"electrons_per_atom": 9.8, "centre_eV": -5.07, "lower_mark_eV": -6.0, "upper_mark_eV": -4.1}, "In 5s": {"electrons_per_atom": 1.3, "centre_eV": -6.02, "lower_mark_eV": -7.7, "upper_mark_eV": -2.5}, "In 5p": {"electrons_per_atom": 2.9, "centre_eV": -2.4, "lower_mark_eV": -5.5, "upper_mark_eV": -0.6}}, "states_at_the_fermi_level_per_eV_per_atom": 0.45, "mean_states_per_eV_per_atom_in_ranges_from_the_fermi_level": {"−1.5 to 0 eV": 0.46, "−0.3 to 0 eV": 0.4, "0 to 0.3 eV": 0.49, "0 to 1.5 eV": 0.58}, "shares_at_the_fermi_level_percent": {"Sc 3d": 58, "In 5p": 10, "Ag 4d": 5, "In 5s": 1, "the rest": 27}, "states_at_the_fermi_level_per_eV_per_atom_of_its_element": {"Sc 3d": 0.92, "Ag 4d": 0.039, "In 5s": 0.017, "In 5p": 0.3}}, "structure": {"cell": {"a": 4.785, "c": 20.387}, "sites": [["Sc", "6c", 0, 0, 0.279], ["Ag", "6c", 0, 0, 0.14], ["Ag", "6c", 0, 0, 0.4309], ["In", "3a", 0, 0, 0]], "relaxed_in": "r²SCAN", "starting_structure": "a calculated one from the Alexandria database"}, "ground_state": {"method": "r²SCAN", "program": "our DFT code", "energy_above_hull_meV_per_atom": 77, "magnetic_order": "none"}, "notes_on_the_results": {"notes": ["Within 1.5 eV of the Fermi level the density of states, per eV and atom and averaged over about 0.1 eV, is highest (0.90) at the upper end of that range. Within 1.5 eV of the Fermi level it is lowest (0.31) at +0.75 eV."]}, "run_times": {"this_property": ["Our DFT code, r²SCAN single point with density of states (7 atoms, 9×9×9 k-mesh, 16×16×16 k-mesh for the density of states): 18 s on 16 vCPUs (AMD EPYC)."]}}